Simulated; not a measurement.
{"formula": "V5Se4", "space_group": "C2/m", "property": "pair of antisites", "of": {"defect": "Se and V on each other's sites", "charge": 0}, "method": {"name": "r²SCAN supercell, relaxed in a fixed cell", "program": "dft", "known_error": "It wasn't checked against measurement; in seven tests a larger cell changed it by up to 0.34 eV, and may change it by more where the two atoms aren't neighbours or leave their sites."}, "notes": ["Those differ slightly, which adds to the error of any difference between the runs, and can by itself fail a check.", "Two nearby atoms of unlike elements, from among Se and V, were exchanged in an antiferromagnetic supercell of 54 atoms that repeats every 9.8 Å, and all atoms were relaxed in the fixed cell.", "An element's sites are numbered in the order in which the structure lists them.", "The remaining notes are on the crystal's structure and ground state.", "r²SCAN can give a metal moments that are too large, or that the real one lacks, and can choose the wrong order.", "r²SCAN's large moments on V made several metals' volumes over 5% too large in our tests."], "caution": "The crystal's structure or ground state is in some doubt; see the notes after the results.", "values": {"energy_to_exchange_two_nearby_atoms_eV": 4.75}, "structure": {"cell": {"a": 12.832, "b": 3.817, "c": 9.035, "beta": 131.63}, "sites": [["V", "2a", 0, 0, 0], ["V", "4i", 0.3078, 0, 0.6912], ["V", "4i", 0.4053, 0, 0.0727], ["Se", "4i", 0.0652, 0, 0.339], ["Se", "4i", 0.2628, 0, 0.1903]], "relaxed_in": "r²SCAN", "starting_structure": "a calculated one from the Materials Project"}, "ground_state": {"method": "r²SCAN", "program": "dft", "energy_above_hull_meV_per_atom": 63, "magnetic_order": "antiferromagnetic"}, "notes_on_the_results": {"notes": ["The cheapest pair that stays exchanged is Se1–V3 (2.66 Å), whose exchange takes 4.75 eV.", "The mean distance to the atoms that were nearest to each site goes from 2.63 to 2.80 Å with V on Se1's site (5 V and 1 Se, which end at 2.48 to 2.92 Å) and from 2.67 to 2.77 Å with Se on V3's site (5 V and 4 Se, which end at 2.38 to 3.40 Å). The distances that shorten by 0.4 Å or more, to under 3.6 Å, are 1 Se–V from 3.45 to 2.66 Å, 1 V–V from 3.82 to 3.23 Å and 1 Se–V from 3.68 to 3.07 Å. One Se atom moves by 0.8 Å.", "The exchanged atoms' moments: V +2.4 μB, against +1.9 on its own site. Each is counted in a sphere whose size follows the atom's shortest bond, so part of a change can come from that. It has a net moment of 1.99 μB.", "A learned potential (PET-OMat) finds the crystal itself ready to distort, which may be its own error, so DFT started from the undistorted crystal. Other minima weren't looked for, and one may be lower. Also relaxed: Se2–V2 (2.63 Å), 0.44 eV higher; Se2–V3 (2.66 Å), 0.82 eV higher; Se2–V1 (4.60 Å), 1.16 eV higher; Se1–V1 (5.12 Å), 1.45 eV higher; Se1–V2 (4.61 Å), 1.49 eV higher; Se2–V1 (4.78 Å), 1.51 eV higher; Se1–V1 (4.61 Å), 1.52 eV higher; Se1–V2 (4.81 Å), 1.79 eV higher. Se2–V3 (2.67 Å), Se2–V1 (2.57 Å), Se1–V2 (2.58 Å), Se1–V1 (2.58 Å) and Se1–V2 (2.64 Å) don't count, since on relaxing one of the two atoms goes back to its own site. The relaxation kept any symmetry that the pair has, which may be all that stops its atoms from going back.", "The remaining notes are on the crystal's structure and ground state.", "The crystal's relaxation began in space group I4/m with 9 atoms in the primitive cell, and didn't keep that symmetry.", "The ground state's bands, in r²SCAN, touch or overlap only slightly, and that functional can close a real gap."]}, "run_times": {"this_property": ["The learned potential PET-OMat, relaxations of a supercell with an antisite pair, 2 runs (54 atoms): 38 s (6 defect positions) and 45 s (8 defect positions) on 16 vCPUs.", "r²SCAN relaxation in a fixed cell, 16 runs (54 atoms, 18 k-points, spin-polarised): from 2.4 min (5 steps) to 20 min (34 steps) on 16 vCPUs (AMD EPYC), summing to 2.1 h.", "r²SCAN single point, 17 runs (spin-polarised): from 10 s (18 atoms, 54 k-points) to 3.3 min (54 atoms, 18 k-points) on 16 vCPUs (AMD EPYC), summing to 34 min.", "r²SCAN single point, 2 runs (54 atoms, 150 k-points, spin-polarised): 5.7 to 5.8 min each on 32 vCPUs (AMD EPYC).", "r²SCAN relaxation in a fixed cell, 2 runs (54 atoms, 18 k-points, spin-polarised): 50 min (10 steps) and 60 min (19 steps) on 16 vCPUs (AMD EPYC).", "r²SCAN single point, 2 runs (54 atoms, 18 k-points, spin-polarised): 7.2 to 8.9 min each on 16 vCPUs (AMD EPYC).", "Together these used 83 vCPU-hours.", "Its runs, timed or not, include those on the perfect crystal."]}}